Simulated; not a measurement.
{"formula": "SrNi2Ir", "space_group": "R-3m", "property": "Bader charges", "method": {"name": "r²SCAN, with Bader's analysis of the density", "program": "our DFT code", "known_error": "In our tests on over 100 crystals, our DFT code's and VASP's mean charges of an element differed by 0.01 e in the median, and by about 0.3 e at most, in perchlorates, where our DFT code's match a calculation with all the electrons."}, "notes": ["A Bader charge is not an oxidation state: in a salt it's usually smaller, and in an alloy it also counts how the atoms share the space.", "Our own script averages the atoms' charges, and gives any maximum of the density on a bond between two like atoms of a non-metal or metalloid to those atoms.", "Electrons between the atoms, as in an electride, count as an atom's unless the density has a maximum there.", "The values leave out spin–orbit coupling.", "The remaining notes are on the crystal's structure and ground state.", "The magnetic orders were compared without spin–orbit coupling, which is strong on Ir, and can change which is lowest."], "caution": "The crystal's structure or ground state is in some doubt; see the notes after the results.", "values": {"mean_charges_e": {"Sr": 1.4, "Ni": -0.21, "Ir": -0.98}, "mean_basin_volumes_Å3": {"Sr": 19.8, "Ni": 15.5, "Ir": 26.6}}, "structure": {"cell": {"a": 4.166, "c": 15.464}, "sites": [["Sr", "3a", 0, 0, 0], ["Ni", "6c", 0, 0, 0.184], ["Ir", "3b", 0, 0, 0.5]], "relaxed_in": "r²SCAN", "starting_structure": "a calculated one from the Alexandria database"}, "ground_state": {"method": "r²SCAN", "program": "our DFT code", "energy_above_hull_meV_per_atom": 23, "magnetic_order": "ferromagnetic", "kind_of_order_is_decided_in_this_method": false}, "notes_on_the_results": {"notes": ["The remaining notes are on the crystal's structure and ground state.", "The magnetic order is undecided, since the lowest states are too close to rank with confidence. DFT often gives a metal weak moments that the real one lacks, so this one's may not be real."]}, "run_times": {"this_property": ["Our DFT code, r²SCAN single point with Bader charges (4 atoms, 3,456 k-points, spin-polarised): 26 s on 16 vCPUs (AMD EPYC)."]}}